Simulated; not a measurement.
{"formula": "SrSi6", "space_group": "Cmcm", "property": "surface energy and work function", "of": {"face": "(1 1 0)", "termination": "2 Si, with 2 Si at 0.92 Å and Sr at 1.03 Å beneath it as cut"}, "method": {"name": "r²SCAN on a slab", "program": "dft", "known_error": "In our r²SCAN tests, work functions were 0.2 eV too low on average and up to 0.7 (37 faces of 16 crystals), and five elements' mean surface energies within 21% of measurement; compounds' are untested."}, "notes": ["The surface stress is rough: in our test on one face of a metal, it went from 0.8 to 1.9 N/m with the mesh and the thickness.", "The cut parts a slightly buckled plane of atoms, and a face that ends in the whole plane can have very different values.", "The cut breaks 24.3 Sr–Si (3.35 to 3.54 Å) and 12.1 Si–Si (2.39 to 2.45 Å) bonds per nm², for the two new faces together.", "The slab is bare and stoichiometric. A learned potential (PET-OMat) chose its cut and starting positions, from which r²SCAN relaxed it. A reconstruction may have been missed, and no other thickness was tried."], "values": {"surface_energy_J_per_m2": 0.77, "work_function_eV": 3.74, "tensile_surface_stress_averaged_over_directions_N_per_m": -0.3, "outer_atoms_move_out_from_slab_middle_A": {"Si": -0.49}}, "structure": {"cell": {"a": 4.471, "b": 10.272, "c": 11.758}, "sites": [["Sr", "4c", 0, 0.227, 0.25], ["Si", "8f", 0, 0.0581, 0.6479], ["Si", "8f", 0, 0.2533, 0.5383], ["Si", "8f", 0, 0.4774, 0.5998]], "relaxed_in": "r²SCAN", "starting_structure": "a calculated one from the Materials Project", "slab": {"atoms": 42, "thickness_A": 12.3, "surface_cell": {"a": 5.6, "b": 11.76, "gamma": 90.0}}}, "ground_state": {"method": "r²SCAN", "program": "dft", "energy_above_hull_meV_per_atom": 105, "magnetic_order": "none"}, "notes_on_the_results": {"notes": ["Relaxing forms new Si–Si bonds of 2.26 Å in place of severed ones.", "Another cut of this face gives 0.66 J/m²."]}, "run_times": {"this_property": ["The learned potential PET-OMat, first guess at the structure, which DFT may not use (14 atoms): 8 s on 4 vCPUs (AMD EPYC).", "The learned potential PET-OMat, screening and relaxations of candidate slabs, 3 runs (at most 112 atoms): from 26 s (1 face) to 4.5 min (14 faces) on 16 vCPUs, summing to 5.4 min.", "r²SCAN relaxation in a fixed cell, 4 runs (cell with vacuum): from 27 s (28 atoms, 35 k-points, 6 steps) to 57 s (42 atoms, 28 k-points, 8 steps) on 16 vCPUs (AMD EPYC), summing to 3.1 min.", "r²SCAN single point, 7 runs: from 22 s (14 atoms, 800 k-points) to 45 s (28 atoms, 420 k-points) on 16 vCPUs (AMD EPYC), summing to 4.3 min.", "Together these used 3.4 vCPU-hours.", "These runs were for 4 cuts of its faces together."]}}